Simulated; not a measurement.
{"subject": "a clean grain boundary", "material": "Ti (hcp)", "boundary": "(21-31) twin boundary", "method": "Plane-wave PAW DFT in our DFT code, at 0 K, without vibrations or spin–orbit coupling. The cell is a periodic bicrystal of 114 atoms, with two equivalent boundaries about 13 Å apart. r²SCAN relaxed its atoms (to 0.01 eV/Å, from a shaken start in place of the program's test for saddles) and its third vector, with the other two held at r²SCAN's bulk lattice. The boundary's energy is the bicrystal's excess over the perfect crystal, on the same k-points in the plane. The work of separation is the energy to part one boundary into two faces in the same repeat, so it has no plastic work and no larger reconstruction. The faces are as the cut leaves them, and may keep part of the boundary. r²SCAN relaxed the faces on a coarser mesh, and their energy is on the bicrystal's. The values in PBEsol and RPBE are single points on r²SCAN's structures, scaled evenly to each method's own bulk volume. The bicrystal's mesh has 46 k-points, a Gaussian smearing of 0.15 eV is extrapolated to none, and the smooth cutoff's middle is 450 eV in r²SCAN, 450 eV in PBEsol and 450 eV in RPBE. The search for lower electronic states was on for these energies.", "search": "Potentials only proposed the structures. 3,360 trials, many with annealing, varied the grains' slide and the boundary's number of atoms, in repeats of up to 2 coincidence cells. Most ran on the learned potential NEP89, and the learned potential PET-MAD ranked the best. The first two searches, which were independent, ended on the same energy. r²SCAN relaxed 7 candidates, and this is the lowest that ended soundly, or the simplest within 0.003 J/m² plus 0.7% of it. The cut is the weakest that the potential found among 101 flat and wavy ones, with the two weakest compared in r²SCAN.", "lab_check": "This sort missed its lab check, of clean boundaries in metals. The median of three of our higher-energy boundaries stood for a polycrystal. The energies were measured hot, and ours are at 0 K. Works of separation are unchecked.", "our_tests": "These are of samples from all our crystals. Of 62 boundaries searched again, about three times as long and from other seeds, 4 fell by 3 to 5% in energy and no other by over 1%. In 30, grains 1.7 times as thick changed the energy by 1.3% on average (at most 6.5%), and the excess volume by 0.03 Å (10% of its mean). Relaxing 13 again, with no symmetry and the program's own tolerances and test for saddles, left 12 within 0.5%, while one grain of the other transformed. On six, VASP's r²SCAN was within 3% of our DFT code's in the work of separation, and in the energy within 4%, or 0.003 J/m² for a twin of 0.02.", "doubts": ["In our r²SCAN single points the ω phase lies about 15 meV an atom below hcp, so an ω-like core would be favoured.", "Some of these results are doubtful; see the notes after them."], "geometry": {"relation": "The upper grain is the lower one turned by 180° about the boundary's normal.", "disorientation_deg": 32, "lower_grain's_directions": {"x": "[-12-1-3]"}, "r²SCAN_lattice_constants_A": [2.936, 2.936, 4.638], "in_series": ["twins by 180° about the boundary's normal"]}, "boundary_energy_J_m2": {"r²SCAN": 0.654, "PBEsol": 0.621, "RPBE": 0.645}, "work_of_separation_J_m2": {"r²SCAN": 3.49, "PBEsol": 3.86, "RPBE": 3.1}, "agreement": "The methods agree on the sign of the boundary's energy, and span 5% of r²SCAN's value. The methods agree on the sign of the work of separation, and span 22% of r²SCAN's value.", "r²SCAN_plain_faces": {"about": "r²SCAN relaxed the perfect crystal's slab, 14 Å thick or more and in its smallest repeat, at the flat cut on this plane that the potential found weakest. Where the grains' planes differ, it's the mean of their two slabs. The work to those faces is the work of that cleaving less the boundary's energy.", "work_of_cleaving_the_perfect_crystal_J_m2": 4.08, "work_of_separation_to_those_faces_J_m2": 3.42}, "r²SCAN_form": {"about": "A bond joins atoms within 3.52 Å. An atom is disturbed if its nearest shells, of twelve or more atoms, lie, as a root mean square, over a tenth of the shortest bond from their places in either grain. A hole's radius is the distance from its middle to the nearest nucleus. Counts are for one boundary.", "excess_volume_A3_per_A2": 0.03, "repeat_in_coincidence_cells": 2, "repeat's_area_A2": 73.6, "the_boundary's_plane_is": "no mirror or glide plane", "disturbed_atoms_per_nm2": 40.8, "net_bonds_missing_per_nm2": 10.9, "bonds_cut_in_separation_per_nm2": 42.1, "shortest_distances_A": {"bicrystal": {"Ti–Ti": 2.53}, "bulk": {"Ti–Ti": 2.87}}, "roomiest_hole's_radius_A": {"bicrystal": 2.06, "bulk": 2.05}}, "r²SCAN_sites": {"about": "The 12 most disturbed of the boundary's unlike sites, and then the bulk's.", "columns": ["element", "height_over_the_boundary_A", "in_each_repeat", "bonds", "shortest_bond_A", "mean_bond_A", "voronoi_volume_A3", "moment_muB"], "rows": [["Ti", -0.04, 1, 10, 2.55, 2.87, 17.6, 0.03], ["Ti", -0.02, 1, 12, 2.64, 2.98, 18.1, -0.01], ["Ti", 0.01, 1, 10, 2.61, 2.9, 18.3, -0.29], ["Ti", 0.16, 1, 11, 2.53, 2.91, 17.2, -0.36], ["Ti", -0.69, 1, 11, 2.56, 2.85, 16.4, -0.07], ["Ti", 1.4, 1, 11, 2.61, 2.82, 15.9, 0.0], ["Ti", -1.01, 1, 13, 2.72, 3.03, 18.4, 0.05], ["Ti", -1.08, 1, 10, 2.72, 2.87, 18.0, -0.03], ["Ti", 0.86, 1, 11, 2.74, 2.96, 18.5, 0.46], ["Ti", 1.21, 1, 12, 2.56, 2.9, 16.6, -0.04], ["Ti", 0.78, 1, 10, 2.76, 2.88, 18.1, -0.02], ["Ti", -1.03, 1, 12, 2.76, 2.97, 18.5, 0.26], ["Ti", "bulk", null, 12, 2.87, 2.9, 17.3, 0.0]]}, "r²SCAN_other_forms": [{"repeat_in_coincidence_cells": 2, "boundary_energy_J_m2": 0.67, "excess_volume_A3_per_A2": 0.03}, {"repeat_in_coincidence_cells": 2, "boundary_energy_J_m2": 0.683, "excess_volume_A3_per_A2": 0.03}], "r²SCAN_structure": {"about": "The relaxed bicrystal, in Cartesian Å. One boundary lies at z = 13.44, and the other at about 0.", "cell": [[5.489, 0.0, 0.0], [2.361, 13.405, 0.0], [0.0, 0.0, 26.873]], "atoms": ["Ti 6.26 4.52 0.01", "Ti 0.71 1.83 0.16", "Ti 7.14 10.89 0.78", "Ti 3.39 4.00 0.86", "Ti 3.54 0.15 1.21", "Ti 1.96 6.39 1.40", "Ti 3.27 8.72 1.65", "Ti 2.98 13.08 1.89", "Ti 4.69 6.22 2.13", "Ti 4.86 2.23 2.34", "Ti 6.04 8.74 2.43", "Ti 2.14 1.94 2.69", "Ti 4.92 11.26 2.74", "Ti 0.99 4.36 2.95", "Ti 2.20 10.78 3.60", "Ti 3.68 4.30 3.84", "Ti 2.60 7.00 3.90", "Ti 4.11 0.05 3.91", "Ti 3.72 13.16 4.61", "Ti 4.30 9.04 4.72", "Ti 5.45 6.39 4.72", "Ti 5.78 2.44 4.89", "Ti 3.00 2.07 5.58", "Ti 5.74 11.36 5.64", "Ti 6.98 8.83 5.67", "Ti 1.87 4.66 5.94", "Ti 3.00 11.05 6.43", "Ti 4.64 4.39 6.61", "Ti 3.41 7.02 6.66", "Ti 4.92 0.30 6.69", "Ti 4.55 13.30 7.39", "Ti 6.17 6.70 7.53", "Ti 4.92 9.29 7.61", "Ti 0.98 2.51 7.69", "Ti 3.66 2.30 8.42", "Ti 6.58 11.52 8.47", "Ti 2.17 8.89 8.54", "Ti 2.79 4.99 8.60", "Ti 3.87 11.24 9.33", "Ti 0.19 0.47 9.39", "Ti 5.62 4.54 9.44", "Ti 4.30 7.20 9.54", "Ti 2.86 0.09 10.15", "Ti 1.54 6.82 10.55", "Ti 5.75 9.42 10.66", "Ti 1.91 2.71 10.79", "Ti 4.64 2.51 11.04", "Ti 7.29 11.76 11.08", "Ti 3.04 9.17 11.20", "Ti 3.45 4.96 11.20", "Ti 0.82 0.53 12.24", "Ti 4.84 7.37 12.36", "Ti 4.44 11.42 12.41", "Ti 5.85 4.59 12.43", "Ti 3.58 0.43 12.75", "Ti 2.54 6.01 13.39", "Ti 3.35 3.04 13.42", "Ti 1.59 8.88 13.45", "Ti 7.14 11.58 13.60", "Ti 0.72 2.52 14.21", "Ti 4.46 9.40 14.29", "Ti 4.32 13.25 14.64", "Ti 5.89 7.02 14.84", "Ti 4.58 4.68 15.09", "Ti 4.88 0.32 15.32", "Ti 3.16 7.18 15.57", "Ti 2.99 11.17 15.77", "Ti 1.81 4.66 15.87", "Ti 5.71 11.47 16.13", "Ti 2.93 2.14 16.18", "Ti 6.86 9.05 16.38", "Ti 5.65 2.63 17.04", "Ti 4.17 9.11 17.28", "Ti 5.25 6.40 17.34", "Ti 3.74 13.35 17.35", "Ti 4.13 0.24 18.04", "Ti 3.55 4.37 18.15", "Ti 2.40 7.02 18.16", "Ti 2.07 10.96 18.32", "Ti 4.85 11.33 19.01", "Ti 2.11 2.04 19.07", "Ti 0.87 4.58 19.10", "Ti 5.98 8.75 19.38", "Ti 4.85 2.36 19.87", "Ti 3.21 9.01 20.05", "Ti 4.44 6.38 20.10", "Ti 2.93 13.10 20.13", "Ti 3.30 0.10 20.82", "Ti 1.68 6.70 20.97", "Ti 2.93 4.12 21.04", "Ti 6.87 10.90 21.12", "Ti 4.19 11.10 21.85", "Ti 1.27 1.88 21.90", "Ti 5.68 4.52 21.98", "Ti 5.06 8.42 22.04", "Ti 3.98 2.17 22.77", "Ti 7.66 12.94 22.83", "Ti 2.23 8.86 22.88", "Ti 3.55 6.21 22.97", "Ti 4.99 13.32 23.58", "Ti 6.31 6.59 23.98", "Ti 2.10 3.98 24.09", "Ti 5.94 10.70 24.22", "Ti 3.21 10.89 24.48", "Ti 0.56 1.64 24.52", "Ti 4.81 4.24 24.64", "Ti 4.40 8.45 24.64", "Ti 7.03 12.88 25.68", "Ti 3.01 6.03 25.80", "Ti 3.41 1.99 25.84", "Ti 2.00 8.81 25.87", "Ti 4.27 12.97 26.18", "Ti 5.31 7.40 26.83", "Ti 4.50 10.36 26.85"]}, "notes_on_the_results": {"doubts": ["The grains are distorted even in their middles (an atom's neighbours lie up to 0.22 Å from their places), so the two boundaries interact. ", "Its other forms may differ from it only in their grains' thickness.", "53% of the cell's atoms fit neither grain, so this is a wide layer, perhaps of another phase, whose energy needn't be a sharp boundary's and may depend on the cell.", "In r²SCAN the bicrystal is spin-polarised.", "In r²SCAN, PBEsol and RPBE the cleaved cell is spin-polarised."]}, "run_times": ["search for the boundary's low forms, on the learned potential NEP89 (in LAMMPS) and the learned potential PET-MAD, 2 runs: 434 to 721 s each on 16 vCPUs (AMD EPYC, Intel Xeon).", "r²SCAN relaxation of the bulk, in our DFT code (2 atoms): 21 s on 16 vCPUs (AMD EPYC).", "r²SCAN relaxation of one form of the boundary, with single points of it and of the perfect crystal, in our DFT code, 7 runs (52 to 122 atoms): 142 to 1,868 s each on 16 vCPUs (AMD EPYC, Intel Xeon, Intel Xeon 6975P-C).", "r²SCAN single points of the bicrystal and the perfect crystal, in our DFT code (114 atoms): 5,889 s on 32 vCPUs (Intel Xeon).", "search for the weakest cut, on the learned potential PET-MAD (114 atoms): 140 s on 16 vCPUs (AMD EPYC).", "r²SCAN relaxation and single point of the cleaved cell, in our DFT code, 2 runs (114 atoms): 11,580 to 18,672 s each on 32 vCPUs (Intel Xeon).", "PBEsol relaxation of the bulk, in our DFT code (2 atoms): 16 s on 16 vCPUs (AMD EPYC).", "PBEsol single points of the bicrystal and the perfect crystal, in our DFT code (114 atoms): 29 s on one H100.", "PBEsol single point of the cleaved cell, in our DFT code (114 atoms): 72 s on one H100.", "RPBE relaxation of the bulk, in our DFT code (2 atoms): 20 s on 16 vCPUs (AMD EPYC).", "RPBE single points of the bicrystal and the perfect crystal, in our DFT code (114 atoms): 33 s on one H100.", "RPBE single point of the cleaved cell, in our DFT code (114 atoms): 101 s on one H100.", "r²SCAN single points of the bicrystal and the perfect crystal, in our DFT code, 2 runs (106 to 122 atoms): 199 to 359 s each on one H100.", "search for the perfect crystal's weakest flat cut, on the learned potential PET-MAD (30 atoms): 23 s on 8 vCPUs (Intel Xeon).", "r²SCAN relaxation and single point of the cleaved cell, in our DFT code (30 atoms): 102 s on one H100."]}